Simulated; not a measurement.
{"formula": "Ba2Pd2Ga", "space_group": "Immm", "property": "relaxed structure and formation energy", "method": {"name": "r²SCAN", "program": "dft", "known_error": "On alloys and other crystals with few anions or none in our tests, it missed measured formation enthalpies by 0.05 eV per atom and volumes by 1.5% on average. Its competing phases and elements may have used any of our builds. Put on one zero, their energies agreed within 0.13 meV per atom in nine of ten, but about one magnetic run in fifty ended in another state."}, "notes": ["A learned potential took the relaxation's first steps, and DFT finished it. No distortion of lower symmetry was looked for, except any that an order of spins or orbitals brings, so the crystal may be unstable against one.", "The hull is built from a list of measured and predicted phases of these elements, in the same method. Most of those were relaxed by a learned potential and then loosely by DFT, which in a few left the potential's cell as it was.", "In our tests the cohesive energies of 22 transition metals missed by 0.4 eV per atom on average, and a compound carries its elements' errors in proportion.", "The states at the Fermi level are averaged over about 0.1 eV.", "The formation energy is relative to bcc Ba, fcc Pd (ferromagnetic in r²SCAN, unlike the real metal; the moments lower that metal by about 10 meV per Pd atom) and α-Ga."], "caution": "Some of these results are doubtful; see the notes after them.", "structure": {"cell": {"a": 4.416, "b": 5.97, "c": 10.209}, "sites": [["Ba", "4i", 0, 0, 0.3118], ["Pd", "4g", 0, 0.2335, 0], ["Ga", "2b", 0, 0.5, 0.5]], "relaxed_in": "r²SCAN", "before_relaxation": {"source": "a calculated one from the Alexandria database", "space_group": "Immm", "cell": {"a": 4.421, "b": 5.998, "c": 10.393}, "sites": [["Ba", "4i", 0, 0, 0.3115], ["Pd", "4g", 0, 0.2384, 0], ["Ga", "2b", 0, 0.5, 0.5]]}}, "values": {"formation_energy_eV_per_atom": -0.61, "energy_above_hull_meV_per_atom": 49, "cohesive_energy_eV_per_atom": 3.63, "band_gap_eV": 0.0, "states_at_fermi_level_per_eV_per_atom": 0.61, "unenhanced_sommerfeld_coefficient_mJ_per_K2_per_mol_of_atoms": 1.44, "density_g_per_cm3": 6.88, "volume_Å3_per_atom": 26.91, "magnetic_order": "none", "dimensions_of_bonding": 3, "is_polar": false, "nearest_neighbours_Å": {"Pd–Ga": 2.61, "Ba–Pd": 3.33}, "neighbours": {"Ba": "6 Pd (4 at 3.33 and 2 at 3.47 Å), 4 Ga (2 at 3.55 and 2 at 3.87 Å) and 5 Ba (1 at 3.84 and 4 at 3.92 Å)", "Pd": "2 Ga at 2.61 Å, 2 Pd at 2.79 and 3.18 Å and 6 Ba (4 at 3.33 and 2 at 3.47 Å)", "Ga": "4 Pd at 2.61 Å and 8 Ba (4 at 3.55 and 4 at 3.87 Å)"}, "lowest_mixture_of_other_formulas": [{"formula": "BaPdGa", "space_group": "P2_13", "share_of_atoms": 0.6, "formation_energy_eV_per_atom": -0.705, "structure_is_from": "Alexandria"}, {"formula": "BaPd", "space_group": "P6_3/mmc", "share_of_atoms": 0.4, "formation_energy_eV_per_atom": -0.589, "structure_is_from": "the Materials Project"}], "energy_above_that_mixture_meV_per_atom": 49}, "notes_on_the_results": {"notes": ["Another structure of this formula, one built by analogy with a form of Ca₂Pd₂Ga, in space group C2/c, lies 25 meV per atom below the crystal. That structure has a formation energy of −0.635 eV per atom and 26.6 Å³ per atom, and is listed with 10 atoms in its primitive cell. On its own mesh of k-points, that structure's gap is zero in r²SCAN.", "Weak moments appear on a coarse mesh of k-points, but not on the finest."]}, "run_times": {"relaxation_and_ground_state": ["The learned potential PET-MAD, first guess at the structure, which DFT may not use (5 atoms): 9 s on 4 vCPUs (AMD EPYC).", "r²SCAN single point, 5 runs (5 atoms): from 8 s (240 k-points, light settings) to 45 s (800 k-points, spin-polarised) on 4 vCPUs (Intel Xeon), summing to 1.8 min.", "r²SCAN relaxation, 2 runs (5 atoms, spin-polarised, 5 steps): 19 s (300 k-points) and 29 s (800 k-points) on 16 vCPUs (Intel Xeon).", "r²SCAN single point with band energies (5 atoms, 320 k-points, bands at 323 k-points): 12 s on 16 vCPUs (Intel Xeon).", "Together these used 24 vCPU-minutes."]}}